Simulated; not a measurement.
{"formula": "Ag3Zn7Al", "space_group": "P3m1", "property": "orbital make-up of the electronic states", "method": {"name": "r²SCAN, with Löwdin's projections of the states", "program": "our DFT code", "known_error": "In our tests on 61 crystals, our DFT code and VASP agreed within 0.05 eV on a centre and 1 point on a share nine times in ten, but another choice of orbitals often changes a share by 10 to 60% of itself, and typically moves a centre by 0.1 eV, or by 0.3 for an early metal's d and 0.7 for a metal's p."}, "notes": ["Our DFT code projects the states on free atoms' orbitals, made orthogonal by Löwdin's method, and our own script averages over energy, so counts and shares are approximate.", "A shell's centre is the mean energy of the middle 80% of its filled states, over all its element's atoms, and its marks are the means around their 10% and 90% points. Its count includes its share of the bonds, so a formally empty shell has one too.", "In our tests against measurement (in arXiv:1505.05245 and arXiv:2007.11150), r²SCAN put the d states of Zn and Cd 1.6 to 3.2 eV too high.", "Energies are from the Fermi level, and states are counted down to −12 eV, or −17 for Zn 3d and Al 3p. A shell may have gaps between its marks, so its centre is a mean and needn't be a level. Weight in a distant band can pull a mark far out, and the centre too.", "Densities of states are of both spins, and are converged to about 5%, except beside narrow peaks and in dips. Those at the Fermi level are averaged over about 0.1 eV, so beside a steep edge they take in its tail."], "caution": "Some of these results are doubtful; see the notes after them.", "values": {"filled_shells": {"Ag 4d": {"electrons_per_atom": 9.8, "centre_eV": -5.39, "lower_mark_eV": -6.8, "upper_mark_eV": -4.2}, "Zn 3d": {"electrons_per_atom": 10.0, "centre_eV": -7.9, "lower_mark_eV": -8.5, "upper_mark_eV": -7.3}, "Al 3p": {"electrons_per_atom": 3.4, "centre_eV": -4.02, "lower_mark_eV": -8.3, "upper_mark_eV": -0.9}}, "states_at_the_fermi_level_per_eV_per_atom": 0.26, "mean_states_per_eV_per_atom_in_ranges_from_the_fermi_level": {"−1.5 to 0 eV": 0.26, "−0.3 to 0 eV": 0.26, "0 to 0.3 eV": 0.27, "0 to 1.5 eV": 0.29}, "shares_at_the_fermi_level_percent": {"Al 3p": 11, "Ag 4d": 3, "Zn 3d": 2, "the rest": 84}, "states_at_the_fermi_level_per_eV_per_atom_of_its_element": {"Ag 4d": 0.031, "Zn 3d": 0.008, "Al 3p": 0.32}}, "structure": {"cell": {"a": 5.521, "c": 6.668}, "sites": [["Ag", "3d", 0.1666, 0.8334, 0], ["Zn", "1a", 0, 0, 0.3335], ["Zn", "3d", 0.5025, 0.4975, 0.333], ["Zn", "3d", 0.8315, 0.1685, 0.6638], ["Al", "1b", "1/3", "2/3", 0.6697]], "relaxed_in": "r²SCAN", "starting_structure": "a calculated one from the Alexandria database"}, "ground_state": {"method": "r²SCAN", "program": "our DFT code", "energy_above_hull_meV_per_atom": 84, "magnetic_order": "none"}, "notes_on_the_results": {"notes": ["Within 1.5 eV of the Fermi level the density of states, per eV and atom and averaged over about 0.1 eV, is highest (0.34) at +1.10 eV. Within 1.5 eV of the Fermi level it is lowest (0.20) at −0.85 eV.", "The rest of the states lies in shells that aren't named, such as most elements' outer s, or in no orbital, as between the atoms. At the Fermi level it is so large that the named shells are a poor description. Most metals' empty p shells aren't projected on, so their neighbours' counts and shares take in part of that weight."]}, "run_times": {"this_property": ["Our DFT code, r²SCAN single point with density of states (11 atoms, 384 k-points, 1,960-point k-mesh for the density of states): 28 s on 16 vCPUs (AMD EPYC)."]}}